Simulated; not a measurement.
{"formula": "HoPO4", "space_group": "I4_1/amd", "property": "surface energy and band edges", "of": {"face": "(1 0 0)", "termination": "O, with HoPO2 at 1.20 Å beneath it as cut"}, "method": {"name": "r²SCAN on a slab, with HSE06 for the band edges that are marked so", "program": "our DFT code", "known_error": "In our tests on ten faces, ionisation energies were on average 0.4 eV off in HSE06 and 0.8 in r²SCAN, and up to 1.1 and 1.7 too low (MgO), and seven faces' affinities 0.3 and 0.4 eV off on average, and up to 0.9 and 1.2; the surface energy is untested."}, "notes": ["The band edges are the crystal's own, and leave out the face's states in the gap.", "The cut breaks 9.7 Ho–O (2.29 Å) bonds per nm², for the two new faces together.", "The band edges leave out the 4f levels of Ho, which may really lie in the gap and set the ionisation energy or the affinity.", "The slab is bare and stoichiometric. A learned potential (PET-OMat) chose its cut and starting positions, from which r²SCAN relaxed it, with its middle held. A reconstruction may have been missed.", "The remaining notes are on the crystal's structure and ground state.", "Ho is calculated as trivalent, with its 4f electrons held in the core, so their moment and levels are left out. Its PAW file is pslibrary's, regenerated with an added f projector that was set by agreement with VASP.", "The gap in r²SCAN is usually too narrow, but the 4f levels that are left out, above all Pr's and Tb's, can really lie inside a wide gap, and make the real one narrower still."], "caution": "Some of these results are doubtful; see the notes after them.", "values": {"surface_energy_J_per_m2": 0.8, "ionisation_energy_eV": 8.04, "electron_affinity_eV": 1.16, "ionisation_energy_hse06_eV": 8.88, "electron_affinity_hse06_eV": 0.82, "gap_at_face_eV": 5.68, "filled_surface_states_above_valence_top_eV": 0.44, "empty_surface_states_below_conduction_bottom_eV": 0.75, "tensile_surface_stress_averaged_over_directions_N_per_m": 1.5, "outer_atoms_move_out_from_slab_middle_A": {"O": -0.02}}, "structure": {"origin_choice": 2, "cell": {"a": 6.862, "c": 5.993}, "sites": [["Ho", "4a", 0, 0.75, 0.125], ["P", "4b", 0, 0.25, 0.375], ["O", "16h", 0, 0.0746, 0.2146]], "relaxed_in": "r²SCAN", "starting_structure": "a measured one from the Crystallography Open Database", "slab": {"atoms": 60, "thickness_A": 17.2, "surface_cell": {"a": 5.99, "b": 6.86, "gamma": 90.0}}}, "ground_state": {"method": "r²SCAN", "program": "our DFT code", "energy_above_hull_meV_per_atom": 0, "magnetic_order_without_4f_moments": "none"}, "notes_on_the_results": {"notes": ["The gap is wider than any in our tests, so the band edges may be off by more than in those.", "The remaining notes are on the crystal's structure and ground state.", "Learned potentials relaxed some other structures of this formula and put them higher, and DFT didn't calculate them, so one may still be lower."]}, "run_times": {"this_property": ["The learned potential PET-OMat, first guess at the structure, which DFT may not use (12 atoms): 9 s on 4 vCPUs (AMD EPYC).", "The learned potential PET-OMat, screening and relaxations of candidate slabs, 3 runs (at most 128 atoms): from 83 s (1 face) to 6.1 min (13 faces) on 16 vCPUs, summing to 8.9 min.", "Our DFT code, r²SCAN relaxation in a fixed cell, 6 runs (9 k-points, cell with vacuum): from 6 s (36 atoms, 5 steps) to 20 s (36 atoms, 6 steps) on 16 vCPUs, summing to 86 s.", "Our DFT code, r²SCAN single point, 7 runs: from 9 s (12 atoms, 80 k-points) to 41 s (36 atoms, 12 k-points, cell with vacuum) on 4 vCPUs (Intel Xeon), summing to 2.9 min.", "Our DFT code, r²SCAN single point, 5 runs (cell with vacuum): from 18 s (36 atoms, 16 k-points) to 28 s (60 atoms, 16 k-points) on 16 vCPUs (Intel Xeon), summing to 1.8 min.", "Our DFT code, r²SCAN single point with band energies, 3 runs (60 atoms, cell with vacuum): from 17 s (12 k-points, bands at 22 k-points) to 52 s (16 k-points, bands at 38 k-points) on 16 vCPUs, summing to 88 s.", "Our DFT code, r²SCAN single point with band energies, 2 runs (12 atoms, bands at 1 k-point): 5 s (32 k-points) and 5 s (45 k-points) on 4 vCPUs (Intel Xeon).", "Our DFT code, HSE06 single point with band energies (12 atoms, 32 k-points, bands at 1 k-point): 15 s on 16 vCPUs (AMD EPYC).", "Our DFT code, HSE06 single point, 3 runs (36 atoms, cell with vacuum): from 1.7 min to 4.0 min (both of those: 9 k-points) on 16 vCPUs, summing to 8.6 min.", "Together these used 6.2 vCPU-hours.", "These runs were for 3 cuts of its faces together."]}}